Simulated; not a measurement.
{"formula": "Mg8PdSi2", "space_group": "C2/m", "property": "electric field gradients and quadrupole couplings", "method": {"name": "r²SCAN", "program": "our DFT code", "known_error": "In our tests on 74 crystals, 83 quadrupole couplings of various elements lay typically 10% from the measured ones, and within 25% four times in five, though small ones can be far off."}, "notes": ["The gradients are for atoms at rest. Vzz is the tensor's principal value of largest size. A coupling is the size of eQVzz/h, for the isotope's tabulated quadrupole moment Q (Stone, IAEA, INDC(NDS)-0833, 2021). A site's number counts its element's sites in the structure's order.", "The gradient at Pd is what is left of large parts that cancel. In our repeats of gradients over 0.3 × 10²¹ V/m² that passed our other checks, our DFT code's and VASP's sizes differed by over a quarter at 3 of 36 sites of Pd and 12 of 55 of Pt."], "caution": "Some of these results are doubtful; see the notes after them.", "values": {"sites": {"Mg1": {"Vzz_1e21_V_per_m2": 1.62, "asymmetry": 0.88, "Vzz_axis": "at 77° to its shortest bond (to Pd)", "isotope": "25Mg", "quadrupole_coupling_size_MHz": 7.81, "highest_NQR_line_MHz": 2.11}, "Mg2": {"Vzz_1e21_V_per_m2": -0.82, "asymmetry": 0.61, "Vzz_axis": "at 48° to its shortest bond (to Si)", "isotope": "25Mg", "quadrupole_coupling_size_MHz": 3.96, "highest_NQR_line_MHz": 1.12}, "Mg3": {"Vzz_1e21_V_per_m2": -0.71, "asymmetry": 0.04, "Vzz_axis": "towards a neighbouring Si", "isotope": "25Mg", "quadrupole_coupling_size_MHz": 3.4, "highest_NQR_line_MHz": 1.02}, "Mg4": {"Vzz_1e21_V_per_m2": 1.63, "asymmetry": 0.52, "Vzz_axis": "at 77° to its shortest bond (to Pd)", "isotope": "25Mg", "quadrupole_coupling_size_MHz": 7.84, "highest_NQR_line_MHz": 2.24}, "Pd": {"Vzz_1e21_V_per_m2": 4.66, "asymmetry": 0.51, "isotope": "105Pd", "quadrupole_coupling_size_MHz": 74.4, "highest_NQR_line_MHz": 21.3}, "Si": {"Vzz_1e21_V_per_m2": -0.75, "asymmetry": 0.56}}}, "structure": {"cell": {"a": 15.999, "b": 4.392, "c": 6.58, "beta": 112.13}, "sites": [["Mg", "4i", 0.0916, 0, 0.4448], ["Mg", "4i", 0.1639, 0, 0.9455], ["Mg", "4i", 0.3091, 0, 0.7138], ["Mg", "4i", 0.4707, 0, 0.2008], ["Pd", "2a", 0, 0, 0], ["Si", "4i", 0.3184, 0, 0.3127]], "relaxed_in": "r²SCAN", "starting_structure": "a calculated one from the Alexandria database"}, "ground_state": {"method": "r²SCAN", "program": "our DFT code", "energy_above_hull_meV_per_atom": 93, "magnetic_order": "none"}, "notes_on_the_results": {"notes": ["At Pd and Si, a coarser mesh of k-points may change the gradient by up to a quarter, or by 0.04 × 10²¹ V/m² where it is small.", "Where the asymmetry is near 1, Vzz's sign and axis say little."]}, "run_times": {"this_property": ["Our DFT code, r²SCAN single point with electric field gradients, 2 runs (11 atoms): 7 s (450 k-points) and 16 s (960 k-points) on 16 vCPUs (AMD EPYC)."]}}